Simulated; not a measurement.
{"material": "amorphous Hf₅₀La₃₉Si₁₁ oxynitride with 26% N", "nominal_atomic_percent": {"Hf": 19.25, "La": 15.02, "N": 15.99, "O": 45.51, "Si": 4.24}, "how_its_cells_were_made": "The learned potential PET-MAD-S 1.6 cooled 6 melts of about 100 atoms (starting temperature 4200 to 4500 K) at 97 to 280 K/ps, with its pressure corrected to DFT's, to 45% of their starting temperature, and then to 300 K in a few ps. VASP, in r²SCAN+rVV10 without spin, then relaxed each glass's atoms and volume at 0 K. Springs kept the hot anions from pairing. So fast a quench leaves more disorder than a real glass has, and the composition may really crystallise or unmix.", "cell": "Number 3 of 6. One cell's values scatter about the glass's.", "atoms_in_the_cell": {"Hf": 20, "La": 14, "N": 16, "O": 45, "Si": 4}, "structure": {"method": "A learned potential's quench, last relaxed in r²SCAN+rVV10 by our DFT code.", "cubic_cell_side_angstrom": 11.294, "positions_angstrom": {"Hf": [[8.52, 6.27, 8.64], [2.34, 7.8, 1.79], [0.08, 8.28, 4.15], [5.21, 2.39, 0.59], [1.05, 5.31, 4.81], [2.89, 4.92, 9.84], [11.17, 7.86, 7.45], [6.05, 8.36, 7.95], [7.54, 3.1, 9.86], [4.64, 6.5, 3.9], [6.61, 0.58, 3.21], [9.03, 9.74, 8.97], [2.87, 8.37, 9.85], [0.21, 10.09, 10.67], [9.17, 6.16, 5.01], [10.79, 4.04, 8.33], [6.82, 4.34, 3.08], [7.62, 8.16, 2.8], [1.2, 1.71, 3.64], [4.21, 2.65, 4.07]], "La": [[9.37, 1.03, 0.9], [3.52, 10.57, 3.32], [8.77, 10.3, 5.35], [2.14, 1.49, 10.24], [5.58, 6.37, 0.27], [10.91, 6.52, 11.0], [9.46, 2.58, 5.28], [5.47, 10.37, 10.96], [5.79, 0.87, 6.82], [0.93, 0.14, 6.79], [3.02, 8.15, 6.38], [5.86, 4.76, 6.74], [2.16, 4.36, 1.7], [2.48, 3.25, 6.96]], "N": [[11.02, 6.71, 5.61], [1.24, 3.77, 9.25], [10.73, 11.09, 8.84], [4.29, 8.97, 8.54], [9.22, 8.09, 4.15], [8.96, 4.55, 9.55], [0.61, 9.18, 5.93], [5.47, 7.5, 5.77], [1.98, 3.48, 4.26], [5.85, 2.55, 2.59], [10.3, 2.21, 7.43], [6.57, 6.44, 2.81], [9.25, 10.06, 11.1], [3.55, 3.63, 11.25], [5.05, 4.54, 4.23], [6.6, 9.61, 3.89]], "O": [[6.49, 6.5, 8.63], [8.57, 7.58, 10.23], [10.83, 2.52, 2.62], [3.59, 8.23, 3.46], [3.75, 6.13, 2.01], [6.95, 1.55, 11.19], [7.59, 1.07, 5.18], [0.32, 4.28, 6.46], [2.34, 0.72, 4.91], [3.74, 8.69, 0.51], [8.6, 3.75, 2.03], [1.07, 6.65, 3.12], [10.81, 8.59, 9.37], [8.51, 0.1, 2.8], [8.34, 5.71, 6.73], [9.1, 8.38, 7.43], [5.34, 11.22, 1.81], [2.87, 1.75, 2.41], [9.16, 1.8, 9.85], [4.63, 2.74, 6.09], [4.32, 9.93, 5.53], [4.01, 6.63, 10.06], [10.92, 0.85, 4.85], [2.59, 1.24, 7.98], [2.07, 10.27, 9.92], [1.76, 7.57, 8.31], [3.87, 4.67, 8.07], [6.3, 4.1, 11.22], [7.87, 4.36, 4.7], [11.02, 4.72, 1.24], [10.63, 6.13, 8.43], [2.84, 6.09, 5.26], [1.85, 6.03, 0.06], [6.97, 9.55, 9.25], [8.42, 0.15, 7.81], [9.28, 7.76, 1.41], [1.31, 9.31, 2.85], [6.67, 9.78, 6.51], [6.67, 2.85, 8.11], [10.33, 4.77, 3.84], [4.32, 0.99, 10.7], [0.99, 8.41, 0.3], [6.99, 8.63, 0.81], [5.04, 0.82, 4.47], [0.32, 0.54, 0.37]], "Si": [[8.54, 8.6, 0.23], [9.67, 1.07, 8.48], [10.15, 4.0, 2.37], [5.74, 9.13, 5.27]]}}, "density": {"method": "The volume that VASP's r²SCAN+rVV10 gave after the learned potential's quench.", "known_error": "It was 4% from the measured density (root mean square) in 45 oxide glasses and dense films.", "g_per_cm3": 7.57}, "thermal_conductivity": {"method": "Calculated by the harmonic theory of Allen and Feldman, in r²SCAN+rVV10 without spin, by our plane-wave PAW DFT code. That relaxed the cell's atoms again at its volume, to 0.003 eV/Å, and found its force constants by perturbation theory, at 500 eV and Γ. They were interpolated to 4×4×4 wavevectors, with the long-ranged forces of the Born charges. A mode's diffusivity sums its couplings to the others by the heat flux, and we gave that sum's delta function a Gaussian's standard deviation of 1 meV, which is four spacings of the lower half of the modes. The modes have Bose–Einstein statistics, and the structure is frozen at every temperature. Anharmonicity, the long free paths of sound waves, any electrons' heat and a film's interfaces are left out.", "known_error": "It usually reads low, and it failed its check on films. For about 55 bulk oxide glasses at room temperature, it gave a median 0.8 of the measured value, and 0.65 to 1.1 for eight in ten. About a quarter of those were measured as diffusivities, which we multiplied by our own heat capacities. For 19 oxide and nitride films the median was 0.8 too, but that range was 0.5 to 1.6, and it predicted the changes between one laboratory's films no better than assuming none. In–Zn and In–Ga–Zn oxides read 0.45 to 0.75, and no oxide of Hf or Zr could be checked. Other temperatures are nearly unchecked, and the cold values can be much lower still, as Si₃N₄'s was at 100 K.", "cautions": ["Some of these results are doubtful; see the notes after them."], "at_300_k_w_per_m_k": 0.691, "along_x_y_and_z_at_300_k_w_per_m_k": [0.719, 0.663, 0.689], "by_temperature_w_per_m_k": {"100 K": 0.387, "150 K": 0.504, "200 K": 0.588, "250 K": 0.648, "300 K": 0.691, "400 K": 0.743, "500 K": 0.771, "600 K": 0.789}, "notes_on_the_results": {"cautions": ["In this cell, some interpolated modes away from Γ are imaginary, and are left out."]}}, "dielectric_response": {"method": "Perturbation theory in r²SCAN+rVV10 by our DFT code, on a shifted 2×2×2 mesh, with the ions' part from the harmonic modes at Γ. One soft mode can dominate that part in a cell.", "known_error": "These weren't themselves checked against measurements. In 356 oxide cells both constants were a median 2% above those of a method in VASP, whose static constant erred by about 25% against measured oxides. That one was 1.6 to 1.8 times too high for five of nine films with much La or Zr, and only 0.4 to 0.6 of the four highest measured constants, those of Nb₂O₅, SrTa₂O₆, LaLuO₃ and a bismuth borate.", "electronic_dielectric_constant": 4.73, "static_dielectric_constant": 24.9, "mean_born_charges_e": {"Hf": 4.6, "La": 4.17, "N": -3.02, "O": -2.54, "Si": 3.12}}, "notes_on_the_results": {"remarks": ["1 of the 6 melts showed Bragg peaks at first, and ended amorphous only when cooled again, faster."]}, "run_times": ["r²SCAN+rVV10 relaxation, perturbation theory with a field and Allen–Feldman sums in our DFT code (99 atoms): 735 s on 16 vCPUs (AMD EPYC)."]}